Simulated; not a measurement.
{"formula": "Ta3V(PO4)6", "space_group": "P1", "property": "effective masses", "method": {"name": "r²SCAN+U without spin–orbit coupling or phonons, as the bare bands' conductivity masses, averaged over each edge's carriers at 300 K", "program": "The DFT code and BoltzTraP2 26.3.1"}, "notes": ["A carrier's mass is the harmonic mean over directions.", "The distance to the next band is the least at one k-point, among the states within 0.1 eV of the edge.", "A density-of-states mass is that of one band with both spins which would hold as many carriers.", "The moments are held in their order, which a real crystal may have lost at 300 K. Another order, even of nearly the same energy, can halve or double a heavy mass.", "Values are capped at 50 mₑ. A heavier mass is only rough, and the interpolation's noise can make it far too light.", "These masses can depend strongly on the U, and with the same U two codes differed by a quarter in one of our tests. Real carriers in such a crystal may hop as small polarons, which are left out.", "Coordinates of k are in the reciprocal axes of the conventional cell.", "The remaining notes are on the crystal's structure and ground state.", "In our tests on oxides, the gap in r²SCAN with a U missed measured ones by 0.5 eV on average, and was about as often too wide as too narrow.", "r²SCAN+U can choose the wrong magnetic order, or give one to a crystal that really has none.", "With a U, an order of the d orbitals can distort a crystal far more than it really does."], "caution": "Some of these results are doubtful; see the notes after them.", "structure": {"cell": {"a": 8.638, "b": 8.641, "c": 8.936, "alpha": 61.14, "beta": 61.14, "gamma": 60.02}, "sites": [["Ta", "1a", 0, 0, 0], ["Ta", "1a", 0.2139, 0.2167, 0.3543], ["Ta", "1a", 0.7155, 0.7182, 0.8493], ["V", "1a", 0.5013, 0.5, 0.4969], ["P", "1a", 0.1117, 0.3924, 0.6738], ["P", "1a", 0.3251, 0.8847, 0.1815], ["P", "1a", 0.3905, 0.8224, 0.6748], ["P", "1a", 0.6085, 0.3269, 0.1808], ["P", "1a", 0.8204, 0.1133, 0.6739], ["P", "1a", 0.8835, 0.6086, 0.1829], ["O", "1a", 0.0001, 0.1242, 0.51], ["O", "1a", 0.0579, 0.4272, 0.2065], ["O", "1a", 0.0667, 0.2273, 0.8425], ["O", "1a", 0.1171, 0.3671, 0.5117], ["O", "1a", 0.1422, 0.9412, 0.1472], ["O", "1a", 0.2292, 0.8598, 0.8469], ["O", "1a", 0.2896, 0.4022, 0.6505], ["O", "1a", 0.3091, 0.0555, 0.2109], ["O", "1a", 0.3445, 0.7108, 0.3404], ["O", "1a", 0.36, 0.0065, 0.5155], ["O", "1a", 0.3991, 0.6609, 0.6483], ["O", "1a", 0.4249, 0.3091, 0.2116], ["O", "1a", 0.4903, 0.8617, 0.0071], ["O", "1a", 0.5723, 0.7864, 0.6998], ["O", "1a", 0.6077, 0.3447, 0.3392], ["O", "1a", 0.6375, 0.4941, 0.0081], ["O", "1a", 0.6531, 0.2888, 0.6557], ["O", "1a", 0.7141, 0.5992, 0.3466], ["O", "1a", 0.7698, 0.1455, 0.144], ["O", "1a", 0.7862, 0.9409, 0.7003], ["O", "1a", 0.8548, 0.6413, 0.0113], ["O", "1a", 0.8649, 0.0646, 0.8421], ["O", "1a", 0.9374, 0.7718, 0.1469], ["O", "1a", 0.9403, 0.5721, 0.703]], "relaxed_in": "r²SCAN+U (U = 1 eV on V)", "starting_structure": "a guess, made by putting other elements into another crystal's structure, and relaxing or resizing it with learned potentials"}, "values": {"electron_mass_mₑ": "over 50", "electron_masses_by_direction_mₑ": {"along [10−1]": 27, "at 27° from [1−11]": "over 50", "at 9° from [111]": "over 50"}, "electron_density_of_states_mass_mₑ": 11, "effective_density_of_conduction_states_at_300_K_per_cm3": 8.9e+20, "conduction_bottom_at": "near k = (0.03, 0.26, 0.03)", "distance_to_the_next_conduction_band_of_its_spin_eV": 0.48, "distance_to_the_conduction_bottom_of_the_other_spin_eV": 0.53, "hole_mass_mₑ": "over 50", "hole_masses_by_direction_mₑ": {"at 5° from [01−1]": "over 50", "at 9° from [1−1−1]": "over 50", "at 4° from a": "over 50"}, "hole_density_of_states_mass_mₑ": 17, "effective_density_of_valence_states_at_300_K_per_cm3": 1.8e+21, "valence_top_at": "zone-boundary point k = (0, 0.5, 0)", "distance_to_the_next_valence_band_of_its_spin_eV": 0.0, "distance_to_the_valence_top_of_the_other_spin_eV": 1.97}, "ground_state": {"method": "r²SCAN+U", "program": "dft", "energy_above_hull_meV_per_atom": 0, "magnetic_order": "ferromagnetic", "kind_of_order_is_decided_in_this_method": false}, "notes_on_the_results": {"notes": ["Electrons, whose edge lies at a point near k = (0.03, 0.26, 0.03): 27.0 mₑ along [10−1], 100 at 27° from [1−11] and 170 at 9° from [111], with a harmonic mean of 57. Their density-of-states mass, that of one band with both spins which would hold as many carriers as all their valleys do, is 10.8 mₑ. At the edge's own wavevector, the next band of its spin lies 0.61 eV higher. Among the states within 0.1 eV of the edge, that vertical distance falls to about 0.48 eV. The other spin's edge lies about 0.53 eV higher.", "Holes, whose edge lies at the zone-boundary point k = (0, 0.5, 0): 99 mₑ at 5° from [01−1], 230 at 9° from [1−1−1] and 550 at 4° from a, with a harmonic mean of 190. Their density-of-states mass, that of one band with both spins which would hold as many carriers as all their valleys do, is 17.0 mₑ. At the edge's own wavevector, the next band of its spin lies 0.04 eV lower. Among the states within 0.1 eV of the edge, that vertical distance falls to zero. The other spin's edge lies about 1.97 eV lower.", "The gap of these bands, 1.78 eV, is well under HSE06's, 3.40, but HSE06 can overstate the gaps of such compounds, so either may be the nearer.", "The remaining notes are on the crystal's structure and ground state.", "The crystal's structure is within 0.1 Å of space group R3.", "The crystal's relaxation began in space group R3 with 34 atoms in the primitive cell, and didn't keep that symmetry.", "The magnetic order is undecided, since the lowest states are too close to rank with confidence. The spins lie 8.6 Å or more apart and hardly couple, so they would be paramagnetic at all but the lowest temperatures."], "on_the_method": {"known_error": "We have no test on magnets or on bands as narrow as its electrons' and holes', whose masses depend strongly on the functional and the U, and whose real carriers often hop as small polarons."}}, "run_times": {"this_property": ["r²SCAN+U single point with band energies, 5 runs (34 atoms, 120 k-points, spin-polarised): from 2.5 min (bands at 63 k-points) to 4.7 min (bands at 320 k-points) on 16 vCPUs (AMD EPYC), summing to 18 min.", "BoltzTraP2, band interpolation and Boltzmann transport (34 atoms, 3 bands, 63 irreducible k-points): 2 s on 4 vCPUs (Intel Xeon).", "Together these used 4.8 vCPU-hours."]}}